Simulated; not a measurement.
{"formula": "LaVN3", "space_group": "P1", "property": "infrared spectrum", "method": {"name": "r²SCAN, from the harmonic vibrations at Γ and the Born charges", "program": "dft", "known_error": "In our tests of r²SCAN on 200 measured infrared and Raman lines of 41 crystals, half of the frequencies were within 1.6% and nine in ten within 7%, soft ones worst, but no intensity was compared with a measurement."}, "notes": ["By symmetry, the optical modes are 27A, seen in both Raman and infrared spectra.", "Only a few kinds of bond are examined in naming a mode's motion, so it may also stretch others.", "The lines are at their harmonic, transverse frequencies. Stability away from Γ wasn't calculated. Intensities are areas, averaged over directions and for a mole of the formula as it's written. A relative one has the largest as 100. Only the main shares of the kinetic energy are given."], "caution": "Some of these results are doubtful; see the notes after them.", "values": {"infrared_active_lines": 27, "strongest_line_cm-1": 647, "its_intensity_km_per_mol": 1245, "total_intensity_km_per_mol": 8447, "highest_polar_longitudinal_frequency_cm-1": 957, "lines": [{"frequency_cm-1": 72, "symmetry": "A", "relative_intensity": 0, "raman_active": true, "kinetic_energy": "La 79%"}, {"frequency_cm-1": 91, "symmetry": "A", "relative_intensity": 1, "raman_active": true, "kinetic_energy": "La 96%"}, {"frequency_cm-1": 128, "symmetry": "A", "relative_intensity": 11, "raman_active": true, "kinetic_energy": "N 36%, La 36%, V 29%"}, {"frequency_cm-1": 147, "symmetry": "A", "relative_intensity": 2, "raman_active": true, "kinetic_energy": "La 80%"}, {"frequency_cm-1": 164, "symmetry": "A", "relative_intensity": 23, "raman_active": true, "kinetic_energy": "La 36%, N 33%, V 30%"}, {"frequency_cm-1": 184, "symmetry": "A", "relative_intensity": 24, "raman_active": true, "kinetic_energy": "V 39%, N 34%, La 27%"}, {"frequency_cm-1": 216, "symmetry": "A", "relative_intensity": 20, "raman_active": true, "kinetic_energy": "N 46%, V 29%, La 25%"}, {"frequency_cm-1": 227, "symmetry": "A", "relative_intensity": 2, "raman_active": true, "kinetic_energy": "N 42%, V 40%, La 18%"}, {"frequency_cm-1": 242, "symmetry": "A", "relative_intensity": 2, "raman_active": true, "kinetic_energy": "N 54%, V 35%"}, {"frequency_cm-1": 296, "symmetry": "A", "relative_intensity": 11, "raman_active": true, "kinetic_energy": "V 55%, N 40%"}, {"frequency_cm-1": 303, "symmetry": "A", "relative_intensity": 12, "raman_active": true, "kinetic_energy": "N 74%, V 24%"}, {"frequency_cm-1": 344, "symmetry": "A", "relative_intensity": 2, "raman_active": true, "kinetic_energy": "N 92%"}, {"frequency_cm-1": 355, "symmetry": "A", "relative_intensity": 10, "raman_active": true, "kinetic_energy": "N 87%"}, {"frequency_cm-1": 373, "symmetry": "A", "relative_intensity": 17, "raman_active": true, "kinetic_energy": "N 77%, V 21%"}, {"frequency_cm-1": 405, "symmetry": "A", "relative_intensity": 0, "raman_active": true, "kinetic_energy": "N 93%"}, {"frequency_cm-1": 419, "symmetry": "A", "relative_intensity": 56, "raman_active": true, "kinetic_energy": "N 86%"}, {"frequency_cm-1": 441, "symmetry": "A", "relative_intensity": 39, "raman_active": true, "kinetic_energy": "N 87%"}, {"frequency_cm-1": 472, "symmetry": "A", "relative_intensity": 64, "raman_active": true, "kinetic_energy": "N 75%, V 25%"}, {"frequency_cm-1": 492, "symmetry": "A", "relative_intensity": 25, "raman_active": true, "kinetic_energy": "N 83%, V 17%"}, {"frequency_cm-1": 526, "symmetry": "A", "relative_intensity": 17, "raman_active": true, "kinetic_energy": "N 87%"}, {"frequency_cm-1": 584, "symmetry": "A", "relative_intensity": 21, "raman_active": true, "kinetic_energy": "N 82%, V 18%", "motion": "stretches V–N"}, {"frequency_cm-1": 603, "symmetry": "A", "relative_intensity": 38, "raman_active": true, "kinetic_energy": "N 83%, V 17%", "motion": "stretches V–N"}, {"frequency_cm-1": 647, "symmetry": "A", "relative_intensity": 100, "raman_active": true, "kinetic_energy": "N 89%", "motion": "stretches V–N"}, {"frequency_cm-1": 731, "symmetry": "A", "relative_intensity": 59, "raman_active": true, "kinetic_energy": "N 75%, V 25%", "motion": "stretches V–N"}, {"frequency_cm-1": 842, "symmetry": "A", "relative_intensity": 89, "raman_active": true, "kinetic_energy": "N 82%, V 18%", "motion": "stretches V–N"}, {"frequency_cm-1": 855, "symmetry": "A", "relative_intensity": 27, "raman_active": true, "kinetic_energy": "N 86%", "motion": "stretches V–N"}, {"frequency_cm-1": 952, "symmetry": "A", "relative_intensity": 7, "raman_active": true, "kinetic_energy": "N 99%", "motion": "stretches N–N"}]}, "structure": {"cell": {"a": 3.616, "b": 5.977, "c": 6.25, "alpha": 106.29, "beta": 96, "gamma": 91}, "sites": [["La", "1a", 0, 0, 0], ["La", "1a", 0.0647, 0.5448, 0.4575], ["V", "1a", 0.5254, 0.5002, 0.9764], ["V", "1a", 0.5897, 0.0312, 0.479], ["N", "1a", -0.0029, 0.4365, 0.036], ["N", "1a", 0.1209, 0.048, 0.6126], ["N", "1a", 0.4158, 0.1611, 0.7761], ["N", "1a", 0.5198, 0.6774, 0.8028], ["N", "1a", 0.5505, 0.7415, 0.2881], ["N", "1a", 0.5533, 0.2165, 0.3125]], "relaxed_in": "r²SCAN", "starting_structure": "a calculated one from the Materials Project"}, "ground_state": {"method": "r²SCAN", "program": "dft", "energy_above_hull_meV_per_atom": 52, "magnetic_order": "none"}, "notes_on_the_results": {"notes": ["The second strongest line, at 842 cm⁻¹, is 89% as strong as the strongest, so a small error could make them change places.", "The Born charges, as means over directions and each element's atoms, are 4.41 for La, 4.45 for V and −2.95 for N. A line's dipole needn't follow from the mean Born charges, since their principal values run from 3.59 to 6.23 for V and from −6.11 to −0.74 for N.", "The remaining notes are on the crystal's structure and ground state.", "At its size, the gap in r²SCAN is typically 20 to 40% too narrow, by our tests, and can be under half the real one."]}, "run_times": {"this_property": ["r²SCAN DFPT Γ-point phonons, permittivity and Born charges with their ground state (10 atoms, 200 k-points, further k-points of its own for the field's response): 7 s on one H100 GPU."]}}